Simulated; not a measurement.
{"formula": "MnAl", "space_group": "P4/mmm", "property": "optical response and colour of a metal", "method": {"name": "r²SCAN", "program": "dft", "known_error": "In our tests on 21 metals, its reflectance near 633 nm missed the measured one by 4 percentage points in the median, but by 19 to 28 in copper, TiN and AuAl₂, and in an earlier test by 38 in VN."}, "notes": ["The spectrum is that of independent particles, without local fields or spin–orbit coupling. The free electrons' damping isn't calculated, but taken as 0.1 eV. The transitions between bands are smeared by 0.1 eV, and their lifetimes, which would smooth peaks and dips, are left out.", "A reflectance is a flat surface's at normal incidence, and the colour is that of its mirror reflection in daylight. They and ε are means over polarisations. The film is free-standing and has that mean ε, and the sunlight is AM1.5G. The sphere is far smaller than the wavelength, and a value for a range is a mean over photon energy. The dip is the lowest clear local minimum from 390 to 750 nm, and its place is only rough.", "These are the figures of the magnetic order that is given, and can change much with that order. The plasma energy and colour can be far off if the moments are false.", "The lowest plasmon is taken as the first energy at which ε₁ rises through zero with an ε₂ under 2, or under 5 if that zero is sharp. The strongest peak of energy loss can lie far higher. Over 8 eV ε₁ often grazes zero, so the plasmon can be many eV wide, and another zero could have counted. Its energy hasn't been tested against measurement.", "The remaining notes are on the crystal's structure and ground state.", "r²SCAN can give a metal moments that are too large, or that the real one lacks, and can choose the wrong order.", "r²SCAN's large moments on Mn made several metals' volumes over 5% too large in our tests."], "caution": "The crystal's structure or ground state is in some doubt; see the notes after the results.", "values": {"unscreened_plasma_energy_of_free_electrons_eV": 4.11, "least_unscreened_plasma_energy_over_polarisations_eV": 3.27, "polarisation_of_plasmon_and_onset": "along c", "lowest_plasmon_eV": 17.48, "interband_onset_eV": null, "reflectance_percent": {"450 nm": 46, "550 nm": 48, "633 nm": 53, "650 nm": 54}, "permittivity_at_633_nm": {"ε1": -0.26, "ε2": 18}, "dip_in_reflectance": {"wavelength_nm": 400, "reflectance_percent": 44}, "interband_ε2": {"0.5 eV": 43, "0.75 eV": 43, "1 eV": 33, "1.25 eV": 30, "1.5 eV": 23, "2 eV": 18, "3 eV": 13, "5 eV": 12}, "plasmonic_quality_−ε1/ε2_at_633_nm": 0.01, "colour_CIELAB": {"L*": 76, "a*": 2, "b*": 4, "C*": 4}, "sunlight_absorbed_by_an_opaque_piece_percent": 44, "daylight_through_a_10_nm_film_percent": 28, "width_of_hyperbolic_range_eV": 0.0, "absorption_of_a_small_sphere_in_water_um2_per_um3": {"400 to 700 nm": 16, "700 to 1350 nm": 5.0}, "mean_interband_ε2_from_800_to_2500_nm": 34}, "structure": {"cell": {"a": 2.784, "c": 3.583}, "sites": [["Mn", "1a", 0, 0, 0], ["Al", "1d", 0.5, 0.5, 0.5]], "relaxed_in": "r²SCAN", "starting_structure": "a calculated one from the Materials Project"}, "ground_state": {"method": "r²SCAN", "program": "dft", "energy_above_hull_meV_per_atom": 0, "magnetic_order": "antiferromagnetic"}, "notes_on_the_results": {"notes": ["The free electrons' plasma energy is 4.11 eV (3.3 across c and 5.4 along c). The plasmon is given for light polarised along c, where the crystal conducts best. That polarisation's ε₁ first rises through zero at 2.16 eV, but with an ε₂ of 13 that is too damped to count as a plasmon. The lowest zero that is sharp, or has little loss, is the plasmon at 17.48 eV.", "Up to 8 eV, the mean ε₂ of the transitions between bands has local peaks of 45 at 0.6 eV, 17 at 3.5 eV and 12 at 5.0 eV. For light polarised along c, the ε₂ of the transitions between bands is already over 1 at 0.3 eV, the lowest energy that is looked at, so no onset is given. A clear window, in which it stays under 1 just above the plasmon, is looked for only where the plasmon lies under 5 eV.", "At 633 nm, by axis, ε is 1.3 + 21i across c and −3.4 + 12i along c.", "The absorption of a small sphere of it in water has no strong, clear peak between 0.5 and 5 eV, but rises to 43 μm² per μm³ by 5 eV. The sphere's plasmon needs ε₁ near −3.5 and a small ε₂.", "From 0.59 eV to 2.16 eV, ε₁ is negative for one polarisation and positive for another, and that is the widest of several such stretches. But to count as hyperbolic it has to be larger in size than ε₂ in both, and no such range is 0.05 eV wide. Within that stretch it comes nearest at 1.08 eV, where ε is 8.7 + 31i across c and −23 + 37i along c.", "The remaining notes are on the crystal's structure and ground state.", "The crystal's relaxation began in space group Pm-3m with 2 atoms in the primitive cell, and didn't keep that symmetry.", "Against the structure on which the magnetic orders were first compared, the lowest one's relaxation strains the crystal by up to 16.7%."]}, "run_times": {"this_property": ["r²SCAN single point with independent-particle optics (4 atoms, 4,096 k-points, 28 empty bands, spin-polarised): 6.0 min on 4 vCPUs (AMD EPYC)."]}}